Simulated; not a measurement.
{"formula": "Ta6NbRu3", "space_group": "P2_1/m", "property": "orbital make-up of the electronic states", "method": {"name": "r²SCAN, with Löwdin's projections of the states", "program": "our DFT code", "known_error": "In our tests on 61 crystals, our DFT code and VASP agreed within 0.05 eV on a centre and 1 point on a share nine times in ten, but another choice of orbitals often changes a share by 10 to 60% of itself, and typically moves a centre by 0.1 eV, or by 0.3 for an early metal's d and 0.7 for a metal's p."}, "notes": ["Our DFT code projects the states on free atoms' orbitals, made orthogonal by Löwdin's method, and our own script averages over energy, so counts and shares are approximate.", "A shell's centre is the mean energy of the middle 80% of its filled states, over all its element's atoms, and its marks are the means around their 10% and 90% points. Its count includes its share of the bonds, so a formally empty shell has one too.", "Energies are from the Fermi level, and states are counted down to −12 eV, or −17 for Ta 5d and Nb 4d. A shell may have gaps between its marks, so its centre is a mean and needn't be a level. Weight in a distant band can pull a mark far out, and the centre too.", "Densities of states are of both spins, and are converged to about 5%, except beside narrow peaks and in dips. Those at the Fermi level are averaged over about 0.1 eV, so beside a steep edge they take in its tail.", "The rest of the states lies in shells that aren't named, such as most elements' outer s, or in no orbital, as between the atoms. Most metals' empty p shells aren't projected on, so their neighbours' counts and shares take in part of that weight.", "These states are calculated without spin–orbit coupling, which would split Ta 5d."], "structure": {"cell": {"a": 7.904, "b": 4.523, "c": 9.588, "beta": 105.47}, "sites": [["Ta", "2e", 0.0491, 0.25, 0.4009], ["Ta", "2e", 0.2452, 0.25, 0.9994], ["Ta", "2e", 0.3476, 0.25, 0.3028], ["Ta", "2e", 0.4463, 0.25, 0.5991], ["Ta", "2e", 0.6549, 0.25, 0.2024], ["Ta", "2e", 0.8532, 0.25, 0.7986], ["Nb", "2e", 0.5491, 0.25, 0.8977], ["Ru", "2e", 0.143, 0.25, 0.6975], ["Ru", "2e", 0.7581, 0.25, 0.4973], ["Ru", "2e", 0.9512, 0.25, 0.1018]], "relaxed_in": "r²SCAN", "starting_structure": "a calculated one from the Alexandria database"}, "values": {"filled_shells": {"Ta 5d": {"electrons_per_atom": 3.9, "centre_eV": -2.65, "lower_mark_eV": -4.9, "upper_mark_eV": -0.7}, "Nb 4d": {"electrons_per_atom": 4.4, "centre_eV": -2.11, "lower_mark_eV": -4.3, "upper_mark_eV": -0.6}, "Ru 4d": {"electrons_per_atom": 7.3, "centre_eV": -3.33, "lower_mark_eV": -5.0, "upper_mark_eV": -1.6}}, "states_at_the_fermi_level_per_eV_per_atom": 0.48, "mean_states_per_eV_per_atom_in_ranges_from_the_fermi_level": {"−1.5 to 0 eV": 0.77, "−0.3 to 0 eV": 0.49, "0 to 0.3 eV": 0.45, "0 to 1.5 eV": 0.95}, "shares_at_the_fermi_level_percent": {"Ta 5d": 52, "Ru 4d": 20, "Nb 4d": 15, "the rest": 12}, "states_at_the_fermi_level_per_eV_per_atom_of_its_element": {"Ta 5d": 0.41, "Nb 4d": 0.74, "Ru 4d": 0.33}}, "ground_state": {"method": "r²SCAN", "program": "our DFT code", "energy_above_hull_meV_per_atom": 24, "magnetic_order": "none"}, "notes_on_the_results": {"notes": ["Within 1.5 eV of the Fermi level the density of states, per eV and atom and averaged over about 0.1 eV, is highest (1.25) at +1.15 eV. Within 1.5 eV of the Fermi level it is lowest (0.43) at +0.25 eV."]}, "run_times": {"this_property": ["Our DFT code, r²SCAN single point with density of states (20 atoms, 160 k-points, 945-point k-mesh for the density of states): 2.3 min on 16 vCPUs (Intel Xeon)."]}}